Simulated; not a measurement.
{"property": "how strain changes a point defect's energies", "host": "C54 TiSi2", "formula": "TiSi2", "defect": "Re on a site of Ti", "symbol": "Re_Ti", "method": "Plane-wave PAW DFT, in a supercell of 96 sites with 4×4×4 k-points, Methfessel–Paxton smearing of 0.2 eV and the defect's own symmetry, at 0 K and without vibrations, dispersion or spin–orbit coupling. It started on that site and was rattled and relaxed, and no other site was searched. PBEsol relaxed the atoms to 0.005 eV/Å without strain, and to 0.01 at each strain of the series. r²SCAN and RPBE each moved the atoms again, without strain. Each method has its own lattice and elastic constants, and its cutoff's middle is 390 eV in PBEsol, 450 eV in r²SCAN and 390 eV in RPBE. Each relaxed cell was searched for lower electronic states of that symmetry. A strained one starts from the unstrained structure and magnetic order, so another form may come lower under strain. Dipoles come from the stress less the perfect supercell's, averaged over the defect's own symmetry.", "known_error": "On about 4×4×4 k-points the main method (PBEsol, or RPBE in Fe, Co and Ni) missed 63 measured volumes of solutes and vacancies in elemental metals by just over 25% of their mean size on average, with every clear sign right, which narrowly fails a mark that was set beforehand. It was worst in iron and for both vacancies that were checked, whose contractions came out about twice the measured ones. No compound was checked. The series' departures from straight lines depend on the k-mesh, and are unsure.", "definitions": "Strain and stress are positive in tension. The conventional cell's a lies along x and its b in the plane of x and y, and tensors are listed as xx, yy, zz, yz, xz and xy. The elastic dipole is minus the formation energy's slope in the strain, with the atoms' chemical potentials fixed. The relaxation volume is that energy's slope in the pressure, where 1 Å³ is 6.24 meV/GPa. It's the crystal's change of volume at a fixed number of sites. An atom's listed neighbours are only its nearest, and may leave out bonds that are over about a tenth longer. Under biaxial strain the crystal is a film on the named plane with a free face, and under uniaxial stress a bar along the named direction with free sides, both by linear elasticity.", "notes": ["In this host the slopes under biaxial strain or uniaxial stress may depend on the k-mesh. In three of eight repeats on a finer k-mesh in non-cubic metals, a single defect's slope under biaxial strain or uniaxial stress moved by 12 to 17%, while its volume held."], "host_crystal": {"space_group": "Fddd", "a_b_c_Å": {"PBEsol": [4.761, 8.179, 8.499], "r²SCAN": [4.779, 8.228, 8.52], "RPBE": [4.836, 8.321, 8.611]}, "volume_per_atom_Å3": {"PBEsol": 13.79, "r²SCAN": 13.96, "RPBE": 14.44}, "bulk_modulus_GPa": {"PBEsol": 151, "r²SCAN": 147, "RPBE": 133}, "elastic_constants_in_PBEsol_GPa": {"C11": 336, "C12": 31, "C13": 87, "C22": 338, "C23": 27, "C33": 428, "C44": 76, "C55": 111, "C66": 124}}, "structure_in_PBEsol": {"point_group_within_0.04_Å": "222", "in_words": "One Re has 4 Si at 2.54 Å and 6 Si at 2.74 to 2.75 Å, and lies on a site of Ti, which in the perfect crystal has 10 neighbours at a mean 2.66 Å.", "nearest_atoms_Å": ["Re 0.00 0.00 0.00", "Si -1.20 0.74 -2.11", "Si 1.20 0.74 2.11", "Si -1.20 -0.74 2.11", "Si 1.20 -0.74 -2.11", "Si -2.40 -1.35 -0.01", "Si -2.40 1.35 0.01", "Si 2.40 -1.35 0.01", "Si 2.40 1.35 -0.01", "Si 0.00 -2.74 0.00", "Si 0.00 2.74 0.00"]}, "Bader_charges_and_volumes_in_PBEsol": "Re -0.65 e and 18.3 Å³; the perfect host's Si -0.54 e and 15.6 Å³; the perfect host's Ti +1.08 e and 10.2 Å³", "elastic_dipole_eV": {"PBEsol": [-5.1, -4.4, -5.2, 0.0, 0.0, 0.0], "r²SCAN": [-5.7, -4.5, -5.9, 0.0, 0.0, 0.0], "RPBE": [-5.2, -4.1, -5.4, 0.0, 0.0, 0.0]}, "relaxation_volume_Å3": {"PBEsol": -5.2, "r²SCAN": -5.8, "RPBE": -5.8}, "slopes_of_the_formation_energy": {"meV_per_%_of_biaxial_strain": {"(0 0 1)": {"PBEsol": 82, "r²SCAN": 87, "RPBE": 78}}, "meV_per_%_of_strain_under_uniaxial_stress": {"[1 0 0]": {"PBEsol": 38, "r²SCAN": 43, "RPBE": 39}}}, "agreement_of_the_methods": "Each of the defect's volumes and slopes has 3 methods. Of the 3 that aren't close to zero, they agree on every sign, and their range is a median 11% of the largest size.", "series_in_PBEsol": {"hydrostatic_pressure": {"volume_change_%": [-1.5, 0.0, 1.5], "pressure_GPa": [2.35, 0.0, -2.19], "defect": {"change_in_formation_energy_meV": [-73, 0, 73], "mean_distance_from_Re_to_its_10_nearest_Si_Å": [2.652, 2.664, 2.675]}}, "biaxial_strain_on_(0 0 1)": {"strain_%": [-2.0, -1.0, 0.0, 1.0, 2.0], "stress_GPa": [-7.89, -3.73, 0.0, 3.33, 6.28], "volume_change_per_unit_strain": 1.73, "defect": {"change_in_formation_energy_meV": [-180, -87, 0, 77, 148], "mean_distance_from_Re_to_its_10_nearest_Si_Å": [2.63, 2.647, 2.664, 2.68, 2.697]}}, "uniaxial_stress_along_[1 0 0]": {"strain_%": [-1.0, 0.0, 1.0], "stress_GPa": [-3.27, 0.0, 3.06], "volume_change_per_unit_strain": 0.73, "defect": {"change_in_formation_energy_meV": [-39, 0, 37], "mean_distance_from_Re_to_its_10_nearest_Si_Å": [2.656, 2.664, 2.672]}}}, "run_times": ["PBEsol relaxation, in the DFT code (96 atoms): 23 s on 32 vCPUs (Intel Xeon).", "PBEsol relaxation and search for lower states of the perfect supercell, in the DFT code (96 atoms): 91 s on 32 vCPUs (AMD EPYC).", "PBEsol relaxation and search for lower states, in the DFT code (96 atoms): 167 s on 32 vCPUs (AMD EPYC).", "PBEsol relaxations and searches for lower states under strain of the perfect supercell, in the DFT code, 3 runs (96 atoms): 197 to 378 s each on 32 vCPUs (AMD EPYC).", "PBEsol relaxations and searches for lower states under strain, in the DFT code, 3 runs (96 atoms): 494 to 773 s each on 32 vCPUs (AMD EPYC, Intel Xeon).", "r²SCAN relaxation and search for lower states of the perfect supercell, in the DFT code (96 atoms): 160 s on 32 vCPUs (AMD EPYC).", "r²SCAN relaxation and search for lower states, in the DFT code (96 atoms): 448 s on 32 vCPUs (AMD EPYC).", "RPBE relaxation and search for lower states of the perfect supercell, in the DFT code (96 atoms): 89 s on 32 vCPUs (AMD EPYC).", "RPBE relaxation and search for lower states, in the DFT code (96 atoms): 181 s on 32 vCPUs (AMD EPYC)."]}